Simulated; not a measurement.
{"title": "A matched pair for the selective deposition of Ir: Ir(MeCp)(chd), with aniline as the inhibitor, on TiN(100) and on SiO₂", "precursor": "Ir(MeCp)(chd) [(1,3-cyclohexadiene)(methylcyclopentadienyl)iridium]", "inhibitor": "aniline", "co-reactant": "H₂ [hydrogen]", "series": ["Selective deposition: each precursor, after aniline, on two surfaces. The first is bare TiN(100), and the second is amorphous SiO₂ with 4.1 OH per nm²"], "method": "Plane-wave PAW DFT, on periodic slabs. Learned potentials quenched any glass and proposed the poses and paths, and r²SCAN+rVV10 refined the lowest, so it gives the structures, bond lengths and charges. The other functionals' energies are single points on those structures, with hybrids only where the slab has a gap. A lower pose or path may exist, and only a few sorts of first reaction were searched. On a layer those were up to three sorts at what is left of the surface, and one attack on the inhibitor.", "known_errors": "Such calculations failed our test of whether they predict a measured selectivity. A kinetic rule, which we fixed beforehand, turned their energies into a call of growth on one surface, on the other, or with no selectivity. It was right for 22 of 50 published cases (44%), where always saying “no selectivity” is right for 25. Of the 25 selective cases it got 6 and had 3 backwards, and it called 9 of the other 25 selective. Where all the functionals agreed it was right for 19 of 38. On 24 further cases it got 11, as does that same guess. This tests the slabs, the energies and that rule together, and says nothing of any one energy's accuracy. The simpler comparisons of rates that are given here weren't tested themselves, and neither they nor the methods' agreement should be read as a forecast of whether or where a film grows. Each surface is one small, ideal patch, which is taken to stay as it is. A rate is that of the most reactive site that was found, however scarce, so a face with few such sites can seem as reactive as one with many. Steps, grain boundaries, dirt, later reactions, the precursor's decomposition in the gas and the growth of nuclei are left out, so a ratio of first steps' rates isn't a film's selectivity. This method's transition states missed our check against measurements: r²SCAN+rVV10 put 18 of 19, mostly of small molecules on silicon and metals, lower against the gas than experiments do, and was off by 0.38 eV on average (76% of their mean size, or 3.7 decades in a rate at 250 °C), and rev-vdW-DF2 by 0.30 eV (59%). A second check judged r²SCAN+rVV10's mean errors by pass marks that we fixed beforehand. Its measurements are mostly of small molecules, and its desorptions mostly of weakly bound ones, near 200 K. The 55 free-energy barriers to desorption from metals were 22% off, mostly too high, which passes, but is no better than guessing one value for all (rev-vdW-DF2 was 30% off, mostly too low, and misses). Without Au and Ag r²SCAN+rVV10's error is 32%, which would miss. The 31 on bare oxides and graphite were 18% off, which passes (rev-vdW-DF2 was 29% off, and misses). The 20 prefactors of desorption were 1.5 decades off, mostly too high, which only just passes, but is no better than guessing one value for all. The 16 free-energy barriers to a first reaction on metals were 26% off, mostly too low, which misses (rev-vdW-DF2 was 26% off, mostly too low, and misses). The 14 free-energy barriers to a layer's decomposition on metals were 51% off, mostly too high, which misses, and is no better than guessing one value for all (rev-vdW-DF2 was 50% off, and misses). The worst was four times too high, in a perfect layer that left its fragments no free site, and 3 more layers gave no value. The 10 chances that a precursor reacts at a collision were 4.2 decades off, too high in 8, which misses, and is no better than guessing one value for all (rev-vdW-DF2 was 4.0 decades off, too high in 8, and misses). About half of those references are our estimates from the dose that saturates a face, whereas the calculation is for its best site. The 12 chances that H₂ or CH₄ reacts at a collision with a metal were 1.6 decades off, too high in 12, which passes (rev-vdW-DF2 was 1.0 decades off, too high in 10, and passes). The 43 full layers' densities were 27% off, which misses. On metals the outcome was right for 42 of 43 molecules that react on heating, and 18 of 27 that leave whole, which misses. Another 5 of its slowest cases hadn't ended. No rate was checked for a precursor of Mo, Ru or Hf, on a native oxide, or for any precursor on a layer. The SiO₂ slab isn't in its lowest form. The values here count from the slab as it was prepared, unless they say otherwise.", "definitions": "Energies are electronic ones, in eV, with no zero-point term. A binding energy, a top and a reaction energy count from the surface and the molecule apart, and are negative where they lie lower. A reaction's top is its highest saddle, or what stands in for one, and its products may lie higher still. Its barrier is that top above the whole molecule's bound state, as it's given. No barrier was searched between that state and the gas or a path's start, so the desorption barrier is taken as the binding's size. A reaction's values are those of the site where its path was followed, and its product may lie lower at another. A table of the fastest reaction's rates takes each method's own fastest at each temperature. But on a layer each reaction's way in from the gas was followed too, and gives the top where it's the harder step. A layer's loss counts from the intact layer, with any co-reactant apart. It's that of one of the better-held molecules, so a weaker one may go sooner, and the last ones later. A method that has no value for it is given r²SCAN+rVV10's in the fates. Those and the uptakes are a freshly dosed layer's, before any co-reactant. A star marks what is bound to the surface, and ·H a molecule or ligand that has taken up a hydrogen.", "rates": {"about": "Rates are by transition-state theory, from each named method's energies on r²SCAN+rVV10's structures, with a value for each temperature. The spread is the range of the methods' logarithms. rev-vdW-DF2 and optB88-vdW are close kin, so their agreement shows little. Gases are ideal, with their translation, rigid rotation, symmetry number and spin. Calculated vibrations are r²SCAN+rVV10's harmonic ones, of the whole molecule and of the surface's light atoms that it engages. A small imaginary one counts as real, and any under 50 cm⁻¹ is raised to that. Estimated vibrations come from a rule of ours, which turns a gas's rigid motions into soft vibrations and is fitted to calculated ones, so their prefactors are only typical ones. On 919 calculated states, most of them outside that fit, it misses the free energy's thermal part by 12% on average (about 13-fold in a rate at 280 °C), and by far more with bulky ligands, so it's shifted to match a like calculated state where there is one. For a bulky precursor that is bonded or reacting on an insulator's layer, that shift instead comes from fits of ours to how tightly its structure is held, made on about 4,000 calculated states. With each face left out in turn, they miss those states' thermal part by 5% on average (about threefold in a rate at 250 °C). They're less sure in the most crowded states, and at a top that is no saddle. On a conductor's layer the same fits are used, and are less sure, since they were made on insulators. They're corrected there by half of their mean miss on the clean face, for that precursor or else for others. Where a large freed ligand's level on a layer has only an estimate, that is corrected by its mean miss on the clean faces for which we calculated the vibrations. Every site is taken to cover 0.2 nm², to match the calculated one, to ignore its neighbours and to trap each molecule that strikes it while it's empty. Desorption follows from that by detailed balance. “At once” marks a constant over kT/h, about 10¹³ s⁻¹, where this theory fails and no spread is given. A reaction's rate is how fast an unreacted site is converted for good, if that were its only reaction. A product can fall back until its by-product leaves, or until a further step uses it up, which is assumed to take a second. Only the time that a site spends unreacted is counted, so a rate can exceed that step's. A layer's group that leaves as a molecule counts as lost only once it's in the gas. An H atom that splits off an arriving molecule on a metal is assumed not to return. The rate includes the wait for a molecule, so it can't exceed the collisions, and methods that all reach that limit may still differ on the barrier. Tunnelling, other conformers and a weakly bound molecule's free gliding are left out, so the spread isn't the whole error. These are single steps on an ideal face, and not rates of growth.", "celsius": [150, 250, 350], "pressures_Pa": {"precursor": 10, "inhibitor": 100, "co-reactant": 100}}, "surfaces": {"TiN(100)": {"is": "bare TiN(100)", "work_function_eV": {"r²SCAN+rVV10": 2.79}}, "SiO₂": {"is": "amorphous SiO₂ with 4.1 OH per nm²", "note": "This is one patch of 1.5 nm² of one glass, whose sites differ from each other and from other patches'. It has strained small rings, and hollows about 5 Å deep.", "slab's_band_edges_from_the_vacuum_eV": {"r²SCAN+rVV10": {"highest_filled": -8.15, "lowest_empty": -1.93}, "HSE06-D3(BJ)": {"highest_filled": -9.09, "lowest_empty": -1.75}}}}, "inhibitor_on_the_clean_surfaces": {"TiN(100)": {"whole_molecule": {"shortest_distances_Å": {"its N to the face's Ti": 2.37}, "bader_charge_of_the_bound_molecule_e": -0.05, "binding_energy_eV": {"r²SCAN+rVV10": -1.35, "rev-vdW-DF2": -1.16, "optB88-vdW": -1.31, "spread": "0.19 eV (14%)"}, "vibrations": "calculated", "desorption": {"log10_prefactor_per_second_at_250_C": 17.6, "log10_rate_constant_per_second": {"r²SCAN+rVV10": [2.8], "rev-vdW-DF2": [5.0, 7.5, 9.1], "optB88-vdW": [3.2, 6.0, 7.9]}}}, "fastest_reaction_by_r²SCAN+rVV10_at_250_C": {"equation": "aniline → NHPh* + H*, by N–H scission, with the H going to the face's N", "doubts": ["Some of these results are doubtful; see the notes after them."], "sort": "scission of its N–H bond at the face's N", "lengths_at_its_top_Å": {"N–H, parting": 1.37, "H–N, forming": 1.25}, "bader_charge_of_the_gas's_atoms_at_its_end_e": -0.31, "reaction_energy_eV": {"r²SCAN+rVV10": -0.71, "rev-vdW-DF2": -0.42, "optB88-vdW": -0.57, "spread": "0.29 eV (41%)"}, "vibrations": "calculated and estimated", "log10_prefactor_per_second_at_250_C": 12.7, "notes_on_the_results": {"doubts": ["By r²SCAN+rVV10 at 250 °C its H could return within a second, so its rate holds only if that H is carried off."]}}, "other_reactions": [{"equation": "aniline → C₆H₆N* + H*, by C–H scission, on the face's metal atoms", "doubts": ["Some of these results are doubtful; see the notes after them."], "r²SCAN+rVV10": {"reaction_energy_eV": -0.55}, "notes_on_the_results": {"doubts": ["Its reaction energy is that of a lower form of the product, to which no way was calculated."]}}, {"equation": "aniline → C₆H₆N* + H*, by C–H scission, with the H going to the face's N", "r²SCAN+rVV10": {"reaction_energy_eV": -0.03}, "notes_on_the_results": {"doubts": ["At 250 °C its product mostly falls back."]}}]}, "SiO₂": {"cell": "1.45 nm², 101 atoms before the gas, 1×1 k-points and 540 eV", "whole_molecule": {"shortest_distances_Å": {"its N to the face's H": 1.73}, "bader_charge_of_the_bound_molecule_e": 0.11, "binding_energy_eV": {"r²SCAN+rVV10": -1.13, "rev-vdW-DF2": -1.03, "optB88-vdW": -1.3, "HSE06-D3(BJ)": -1.16, "ωB97M-V": -1.17, "spread": "0.27 eV (24%)"}, "vibrations": "calculated", "desorption": {"log10_prefactor_per_second_at_250_C": 17.4, "log10_rate_constant_per_second": {"r²SCAN+rVV10": [5.1, 7.5, 9.0], "rev-vdW-DF2": [8.5, 9.9], "optB88-vdW": [3.1, 5.8, 7.7], "HSE06-D3(BJ)": [7.2, 8.8], "ωB97M-V": [7.1]}}}, "fastest_reaction_by_r²SCAN+rVV10_at_250_C": {"equation": "OH* + aniline → NHPh* + H₂O", "doubts": ["Some of these results are doubtful; see the notes after them."], "sort": "condensation of its N–H with the face's O–H group", "lengths_at_its_top_Å": {"N–H, parting": 1.34, "O–H, parting": 1.34, "Si–N, forming": 1.85, "H–O, forming": 1.18}, "desorption_barrier_of_the_by_product_eV": {"r²SCAN+rVV10": 0.5, "rev-vdW-DF2": 0.38, "optB88-vdW": 0.46, "HSE06-D3(BJ)": 0.39, "ωB97M-V": 0.47, "spread": "0.12 eV (24%)"}, "vibrations": "calculated", "log10_prefactor_per_second_at_250_C": 11.8, "notes_on_the_results": {"doubts": ["An approximate top stands in for its transition state, so its rate is rough.", "Its top is a saddle that a separate search of ours found, and wasn't converged again here."]}}, "other_reactions": [{"equation": "aniline → NHPh* + H*, by N–H scission, opening one of the face's Si–O bonds", "r²SCAN+rVV10": {"reaction_energy_eV": -0.46}, "notes_on_the_results": {"doubts": ["At 250 °C its product mostly falls back."]}}]}}, "inhibitor_layers": {"TiN(100)": {"form": "a layer of C₆H₆N from aniline, held by N–Ti bonds (aniline → C₆H₆N* + ½ H₂)", "doubts": ["Some of these results are doubtful; see the notes after them."], "molecules_in_the_cell": 8, "molecules_per_nm2": 4.5, "height_Å": 6.5, "bonds_to_the_face": {"N–Ti": {"for_each_molecule": 1.0, "mean_Å": 1.97}}, "share_of_the_face_hidden_from_above": 0.92, "widest_opening_from_above_Å": 0.9, "widest_opening_with_one_missing_Å": 2.0, "energy_of_adding_the_first_eV": {"r²SCAN+rVV10": -1.27, "rev-vdW-DF2": -0.99, "optB88-vdW": -1.19, "spread": "0.28 eV (22%)"}, "loss_by_H₂": {"equation": "C₆H₆N* + H₂ → aniline + H*", "note": "In r²SCAN+rVV10 its top is crossed far faster than this, and the rate is set by the escape of what leaves.", "reaction_energy_with_the_by_product_adsorbed_eV": {"r²SCAN+rVV10": -0.02, "rev-vdW-DF2": 0.06, "optB88-vdW": 0.09, "spread": "0.11 eV"}, "reaction_energy_with_the_by_product_in_the_gas_eV": {"r²SCAN+rVV10": 1.66, "rev-vdW-DF2": 1.6, "optB88-vdW": 1.86, "spread": "0.26 eV (16%)"}, "vibrations": "calculated", "log10_rate_per_molecule_per_second": {"r²SCAN+rVV10": [-11.3, -7.4, -4.8], "rev-vdW-DF2": [-10.7, -6.9, -4.4], "optB88-vdW": [-13.8, -9.4, -6.5], "spread": [3.1, 2.5, 2.1]}}, "notes_on_the_results": {"doubts": ["The program warned of the cell with 4 molecules (density in vacuum).", "The program warned of the cell with 5 molecules (density in vacuum).", "The program warned of the cell with 6 molecules (density in vacuum).", "The program warned of the cell with 7 molecules (density in vacuum).", "The program warned of the cell with 8 molecules (density in vacuum).", "The program warned of the cell with 9 molecules (density in vacuum).", "The program warned of the layer with a hole (density in vacuum)."]}}, "SiO₂": {"form": "a layer of C₆H₆N from aniline, held by N–Si bonds, in place of some of the face's OH (aniline + OH* → C₆H₆N* + H₂O)", "molecules_in_the_cell": 5, "molecules_per_nm2": 3.4, "height_Å": 3.9, "bonds_to_the_face": {"N–Si": {"mean_Å": 1.7}}, "hydrogen_bonds": {"the face's O–H to its N": {"for_each_molecule": 0.2, "mean_Å": 1.78}, "its N–H to the face's O": {"for_each_molecule": 0.2, "mean_Å": 2.17}}, "share_of_the_face_hidden_from_above": 0.81, "widest_opening_from_above_Å": 3.2, "energy_of_adding_the_first_eV": {"r²SCAN+rVV10": 0.11, "rev-vdW-DF2": 0.12, "optB88-vdW": -0.07, "HSE06-D3(BJ)": -0.05, "ωB97M-V": 0.0, "spread": "0.19 eV (173%)"}, "notes_on_the_results": {"doubts": ["By r²SCAN+rVV10 this form wouldn't be taken up in 100 s at 100 Pa and then stay for a second, between 100 and 300 °C, so the layer may not form.", "At 200 °C, with the inhibitor at 100 Pa and what it gives off at 0.1 Pa, this layer's free energy is about 0.4 eV a cell above that of a layer of 1 molecule, by r²SCAN+rVV10 and a lone molecule's thermal terms. So it would fill only with more of the inhibitor, or less of that gas."]}}}, "precursor_on_a_full_layer": {"TiN(100)": {"cell": "1.78 nm², with 264 atoms in the slab and its layer, 2×2 k-points and a cutoff of 570 eV", "whole_molecule": {"shortest_distances_Å": {"its C to an inhibitor's H": 2.61}, "height_of_its_Ir_above_the_undisturbed_layer's_highest_heavy_atom_Å": 3.8, "bader_charge_of_the_bound_molecule_e": 0.0, "binding_energy_eV": {"r²SCAN+rVV10": -0.52, "rev-vdW-DF2": -0.45, "optB88-vdW": -0.67, "spread": "0.22 eV (42%)"}, "vibrations": "estimated", "desorption": {"log10_rate_constant_per_second": {"r²SCAN+rVV10": ["at once", "at once", "at once"], "rev-vdW-DF2": ["at once", "at once", "at once"], "optB88-vdW": [11.7, 12.9, "at once"]}}}}, "SiO₂": "It wasn't calculated, since this layer isn't shown to stay at any of these temperatures, by any of the methods."}, "precursor_on_a_layer_with_one_molecule_missing": {"TiN(100)": {"cell": "1.78 nm², with 251 atoms in the slab and its layer, 2×2 k-points and a cutoff of 570 eV", "not_searched": ["The products of scission of its Ir–chd bond didn't keep their bonds as DFT relaxed them."], "whole_molecule": {"shortest_distances_Å": {"its Ir to an inhibitor's H": 3.09}, "height_of_its_Ir_above_the_undisturbed_layer's_highest_heavy_atom_Å": 2.0, "bader_charge_of_the_bound_molecule_e": 0.0, "binding_energy_eV": {"r²SCAN+rVV10": -0.74, "rev-vdW-DF2": -0.64, "optB88-vdW": -0.91, "spread": "0.27 eV (36%)"}, "vibrations": "estimated", "desorption": {"log10_prefactor_per_second_at_250_C": 18.3, "log10_rate_constant_per_second": {"r²SCAN+rVV10": [10.8, 12.2, "at once"], "rev-vdW-DF2": [12.0, "at once", "at once"], "optB88-vdW": [8.8, 10.6, 11.8], "spread": [3.2, null, null]}}}}, "SiO₂": "It wasn't calculated, since this layer isn't shown to stay at any of these temperatures, by any of the methods."}, "comparison": {"about": "These are calculated steps on ideal slabs, and no forecast of whether or where a film grows, even where the methods agree. A rule that we built on such steps called 22 of 50 published cases of selective deposition rightly (44%), where always saying “no selectivity” gets 25. What follows comes from the same states as the rates above. The precursor's uptake is how often an empty site gains it for at least a second. Where the bound molecule stays that long, every collision is assumed to count, less any that a calculated saddle before that state turns back. Otherwise it's the collisions times the chance of its likeliest reaction that leaves its central atom there. It has a range where a product can fall back or carry that atom off, or where the whole molecule, if it ignored its neighbours, would fill most sites but leaves within a second, as the further step that uses that state up takes a second or no time. Where r²SCAN+rVV10 has a by-product leave within that second, its calculated exit is the further step, and gives no range. By our own criterion the inhibitor stays where a lone molecule takes the layer's form within 100 s at 100 Pa, and then can't return to the gas within a second. A form that loses an H to a metal, or an acidic one to a bare metallic nitride's N or a metal's adsorbed O (whose hop to the metal is assumed), stays instead unless it's over 0.2 eV uphill in free energy, with that H adsorbed or gone as H₂ at 0.1 Pa, and always where we lack the H's energy. The layer is then taken to be complete, unless heat removes one of its molecules, or takes one over the top of a scission on a metal (other than a β hydrogen's), within a second, which may only thin it, and the precursor then has no rate. Nor has it where a form that wouldn't last crosses such a top, or loses one of two fragments other than H, sooner than it returns to the gas. Otherwise, where no form stays the surface is taken to be clean, though a few molecules may still break there, and where only another form does, whose layer wasn't calculated, the precursor has no rate. A layer is full by our own cut-off on what a further molecule gains, and a missing molecule's site is as it was before the inhibitor came. Further bonds, cross-links and reactions of a molecule's leftover ligands are left out, and only a few sorts of loss were searched. A form that has given off a by-product is assumed not to return, though on a hydroxylated oxide it might, by taking a neighbouring OH's proton.", "the_inhibitor's_fate": {"TiN(100)": {"note": "These leave out its decomposition, which has no calculated rate.", "r²SCAN+rVV10": ["stays unless it decomposes", "stays unless it decomposes", "stays unless it decomposes"], "rev-vdW-DF2": ["stays unless it decomposes", "stays unless it decomposes", "stays unless it decomposes"], "optB88-vdW": ["stays unless it decomposes", "stays unless it decomposes", "stays unless it decomposes"]}, "SiO₂": {"r²SCAN+rVV10": ["reacts too slowly to stay", "reacts too slowly to stay", "reacts too slowly to stay"], "rev-vdW-DF2": ["reacts too slowly to stay", "reacts too slowly to stay", "reacts too slowly to stay"], "optB88-vdW": ["reacts too slowly to stay", "reacts too slowly to stay", "reacts too slowly to stay"], "HSE06-D3(BJ)": ["reacts too slowly to stay", "reacts too slowly to stay", "reacts too slowly to stay"], "ωB97M-V": ["reacts too slowly to stay", "reacts too slowly to stay", "reacts too slowly to stay"]}}, "log10_of_the_precursor's_uptake_on_TiN(100)_over_that_on_SiO₂": {"without the inhibitor": {"r²SCAN+rVV10": ["4.3 to 6.3", "4.7 to 8.7", "4.9 to 8.1"], "rev-vdW-DF2": ["4.9 to 7.7", "5.1 to 9.1", "3.7 to 7.6"], "optB88-vdW": ["0.0 to 2.9", "1.8 to 5.3", "2.4 to 4.4"], "spread": [3.8, 3.7]}}, "at_250_C": {"the inhibitor": "By r²SCAN+rVV10, on TiN(100) the inhibitor stays unless it decomposes, and on SiO₂ it reacts too slowly to stay. On TiN(100) the layer's form lasts only if the H that it loses is carried off. On TiN(100) no rate is given for the layer's loss by heat. On SiO₂ the inhibitor would react in about 10^4.9 s, so a longer dose or a slightly lower barrier would leave some of it. On SiO₂ the inhibitor's own barrier is rough, as its top is no saddle.", "without the inhibitor": "By r²SCAN+rVV10, on TiN(100) the precursor is taken up by reacting (Ir(MeCp)(chd) → Ir(chd)* + MeCp*), at about 10^4 s⁻¹. On TiN(100) part of that reaction's way has no calculated top, so the rate may be too high. On SiO₂ the precursor is taken up by reacting (O–H* + Ir(MeCp)(chd) → O–Ir(MeCp)(chd·H)* (one of its paths)), at about 10^-5 s⁻¹, or at about 10^-1 s⁻¹ if the product of another path (O–H* + Ir(MeCp)(chd) → O–Ir(MeCp)(chd·H)* (one of its paths)), which can fall back, is used up at once. Its calculated uptake is at least tenfold faster on TiN(100) by all 3 methods."}}}